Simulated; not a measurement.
{"formula": "RaCrS2", "space_group": "P4/nmm", "property": "plasma frequency and Fermi velocity", "method": {"name": "r²SCAN+rVV10", "program": "The DFT code and BoltzTraP2 26.3.1", "known_error": "In our tests on 28 metals, its plasma frequencies missed the measured ones by 13% in the median and were mostly too high, most of all in the magnets Fe and FeSn, at 1.7 and 2.6 times the measured."}, "notes": ["BoltzTraP2 interpolated the bands from 2400 irreducible k-points. The sums over the Fermi surface are at 300 K, without spin–orbit coupling. The plasma frequency is Drude's, unscreened. All electrons are taken to have one mean free path λ, which isn't calculated. Correlations that make electrons heavier are left out.", "These are the figures of the magnetic order that is given, and can change much with that order.", "The remaining notes are on the crystal's structure and ground state.", "Nearly all the compounds of Ra from which the hull is built are copies of like elements' compounds, so a missing competing phase is likelier than usual.", "r²SCAN+rVV10 can give a metal moments that are too large, or that the real one lacks, and can choose the wrong order."], "caution": "Some of these results are doubtful; see the notes after them.", "values": {"plasma_frequency_eV": 0.56, "rms_fermi_velocity_1e5_m_per_s": 2.17, "resistivity_times_mean_free_path_1e-16_ohm_m2": 365, "lowest_plasma_frequency_eV": 0.04, "highest_plasma_frequency_eV": 0.68, "resistivity_times_mean_free_path_along_best_axis_1e-16_ohm_m2": 244, "resistivity_times_mean_free_path_along_worst_axis_1e-16_ohm_m2": null}, "structure": {"origin_choice": 2, "cell": {"a": 4.655, "c": 9.243}, "sites": [["Ra", "2c", 0.25, 0.25, 0.3084], ["Cr", "2c", 0.25, 0.25, 0.9173], ["S", "2a", 0.75, 0.25, 0], ["S", "2c", 0.25, 0.25, 0.6545]], "relaxed_in": "r²SCAN+rVV10", "starting_structure": "a calculated one, made by putting other elements into a structure from the Materials Project or the Crystallography Open Database, with its cell estimated from like compounds, by learned potentials and a fit to DFT's volumes"}, "ground_state": {"method": "r²SCAN+rVV10", "program": "dft", "energy_above_hull_meV_per_atom": 0, "magnetic_order": "antiferromagnetic", "kind_of_order_is_decided_in_this_method": false}, "notes_on_the_results": {"notes": ["The plasma frequency is 0.68 eV in the ab plane and 0.04 along c, with a root mean square of 0.56. On their own k-mesh, these sums have 0.063 states per eV and atom at the Fermi level.", "The resistivity times λ is 244 × 10⁻¹⁶ Ω m² in the ab plane and 42000 along c, with a harmonic mean of 365. A product of over 999 isn't given as a value, since it is only rough, and the k-mesh's noise can make it far too low.", "A plasma frequency under 0.2 eV may be mostly the k-mesh's noise.", "In this method it has few carriers, whose number rests on a slight overlap of the bands, so these figures are only rough.", "The remaining notes are on the crystal's structure and ground state.", "The magnetic order is undecided, since the lowest states are too close to rank with confidence.", "The Cr ions lie on a symmetry axis and, by a rough count from the net moment, may have their d level partly filled, and no run started from a Jahn–Teller distortion that alternates from ion to ion. So r²SCAN+rVV10 could have missed a gap that needs such a distortion, or an order of the orbitals or charges.", "The ground state's bands, in r²SCAN+rVV10, touch or overlap only slightly, and that functional can close a real gap."]}, "run_times": {"this_property": ["r²SCAN+rVV10 single point with band energies, 15 runs (16 atoms, 256 k-points, spin-polarised): from 44 s (bands at 156 k-points) to 8.2 min (bands at 600 k-points) on 16 vCPUs, summing to 46 min.", "BoltzTraP2, band interpolation and Boltzmann transport, 6 runs (16 atoms, 6 bands): from 2 s (156 irreducible k-points) to 44 s (2,400 irreducible k-points) on 4 vCPUs (AMD EPYC), summing to 64 s.", "Together these used 12 vCPU-hours."]}}